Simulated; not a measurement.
{"formula": "BiMg2O2(AsO4)", "space_group": "Cmcm", "property": "refractive index and optical absorption", "method": {"name": "r²SCAN with spin–orbit coupling, by independent particles, with the shift that would give HSE06's gap without the coupling, and without excitons, local fields or phonons", "program": "dft", "known_error": "In our tests it missed 15 measured gaps of compounds of Tl, Pb or Bi by 0.4 eV on average, mostly too low, and eight refractive indices were 4% too high."}, "notes": ["Each transition is smeared by 0.1 eV, which limits how well an onset is placed.", "Local fields, which are strong in a molecule or a molecular ion, would lower the index most along its bonds, and can halve the birefringence.", "The remaining notes are on the crystal's structure and ground state.", "With spin–orbit coupling a gap in r²SCAN is usually too narrow, so it needn't be nearer the real one than the gap without."], "structure": {"cell": {"a": 7.894, "b": 12.277, "c": 5.399}, "sites": [["Bi", "4c", 0, 0.0931, 0.25], ["Mg", "8g", 0.1952, 0.4081, 0.25], ["As", "4c", 0, 0.6982, 0.25], ["O", "8e", 0.1695, 0, 0], ["O", "8f", 0, 0.3825, 0.0051], ["O", "8g", 0.1759, 0.7729, 0.25]], "relaxed_in": "r²SCAN", "starting_structure": "a calculated one from the Materials Project"}, "values": {"refractive_index_at_long_wavelengths": 1.88, "electronic_permittivity": 3.55, "refractive_index_at_589_nm": 1.92, "refractive_index_at_589_nm_by_polarisation": {"along a": 1.93, "along b": 1.87, "along c": 1.97}, "birefringence_at_long_wavelengths": 0.089, "birefringence_at_589_nm": 0.104, "abbe_number": 30, "onset_of_direct_absorption_at_1_per_μm_eV": 4.53, "onset_above_band_gap_eV": 0.08, "onset_of_direct_absorption_at_10_per_μm_eV": 4.97, "direct_absorption_at_589_nm_per_μm": 0, "efficiency_of_an_ideal_solar_cell_0.5_μm_thick_by_direct_absorption_percent": 0.0}, "ground_state": {"method": "r²SCAN", "program": "dft", "energy_above_hull_meV_per_atom": 12, "magnetic_order": "none"}, "notes_on_the_results": {"notes": ["Every transition is moved up by 0.77 eV, which without the coupling would make the least direct gap 4.85 eV, as in HSE06. The coupling narrows r²SCAN's least direct gap by 0.39 eV, to 3.69 eV, which the shift makes 4.46 eV. It narrows r²SCAN's band gap by 0.40 eV, and the same change turns the 4.85 eV in HSE06 into 4.45 eV.", "Some polarisation reaches 1 per μm at 4.48 eV, and at 4.84 eV all of them do, a spread of 0.35 eV. By axis, it is first reached at 4.82 eV along a, 4.84 eV along b and 4.48 eV along c.", "Up to 11 eV, the mean ε₂, smoothed, has peaks of 4.3 at 5.8 eV, 4.1 at 7.3 eV and 3.4 at 8.3 eV.", "Without the coupling, by the same functional and shift, absorption would reach 1 per μm at 4.92 eV, which is 0.07 eV above its band gap of 4.85 eV; the spread between polarisations would be 0.40 eV; the index at 589 nm would be 1.91; the Abbe number would be 33.5; a film's efficiency would be 0.0%.", "The remaining notes are on the crystal's structure and ground state.", "Without spin–orbit coupling, a wide gap in r²SCAN of an oxide of Bi is typically within about 10% of the measured edge of absorption."]}, "run_times": {"this_property": ["r²SCAN single point (20 atoms, 48 k-points): 10 s on 4 vCPUs (AMD EPYC).", "HSE06 single point with band energies (20 atoms, 36 k-points, bands at 4 k-points): 1.9 min on 16 vCPUs (AMD EPYC).", "r²SCAN+SOC single point with band energies (20 atoms, 48 k-points, with a search for the band edges over many further k-points): 4.1 min on 16 vCPUs (AMD EPYC).", "r²SCAN+SOC single point with independent-particle optics (20 atoms, 90 k-points, 2,430-point k-mesh for the optics, 116 empty bands): 32 min on 32 vCPUs (AMD EPYC).", "r²SCAN single point with independent-particle optics (20 atoms, 90 k-points, 2,430-point k-mesh for the optics, 58 empty bands): 3.0 min on 16 vCPUs (AMD EPYC).", "r²SCAN single point with independent-particle optics (20 atoms, 72 k-points, 58 empty bands): 6.2 min on 4 vCPUs (AMD EPYC).", "Together these used 20 vCPU-hours."]}}